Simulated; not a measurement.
{"material": "amorphous SiO₂/largely crystalline HfO₂ with an oxide layer of 75% Dy and 25% Sn", "family": "dipole layers between amorphous silica and largely crystalline hafnia", "design": {"dopant": "Dy", "codopant": "Sn", "share": 25}, "added_cations_1e14_per_cm2": {"Dy": 5.44, "Sn": 1.81}, "method": "Learned potentials made this structure. NEP89 quenched the two films, and PET-MAD relaxed them, and then, with every mass set to 25 u, melted the middle of the stack at 5000 K, held it at 3200 K for 4.5 ps, cooled it to 1400 K in 9 ps and then to 100 K, and relaxed it. r²SCAN in our DFT code at 500 eV (PAW, Γ point, dipole correction) then relaxed it for up to 12 steps, towards 0.12 eV/Å. Atoms tagged 0 stayed where the potentials put them, and those tagged 2 moved as one body. The undoped stacks' and crystalline oxides' values were calculated beforehand in our DFT code, with the same PAW files. A threshold shift is the vacuum step of a blank, which is the same stack with a layer of HfO₂, less this stack's. The learned potential is poor for open 4f shells, so it melted Y in place of Dy, and only the DFT relaxation tells the two apart. There Dy is trivalent, with its 4f electrons held in the core, so their levels are left out of the gap.", "check_against_measurements": "This method missed its check: for six elements, differences between mean shifts were 0.32 V off, where 0.25 was allowed and predicting no change gives 0.44. That supports a large change's direction, and not its size. The other quantities are unchecked. Measured with Dy alone, in other stacks: about −0.25 V from a 1 nm cap, of which an unknown share reached the interface (Van Elshocht et al., Journal of Vacuum Science and Technology B 27, 209, 2009). No measured shift was compared for Sn.", "limits": "There is no silicon channel, gate metal or fixed charge, and the layer was put at the interface by hand. The potentials have no explicit long-range electrostatics. PET-MAD's energies favour large dipoles more than r²SCAN's do, so it probably exaggerates differences between layers. The slab's free faces can set its gap. The melt's height is fixed by an assumed volume for each oxide, which the added thickness mostly repeats.", "note": "This is one small glass. Its step scatters from glass to glass by 0.6 to 1.2 V, depending on the layer, so only the mean of many is a prediction. A state's shares are as our DFT code divides it among the atoms, and another division would give other shares.", "caution": "Some of these results are doubtful; see the notes after them.", "zero_of_the_shifts": "The blank only adds HfO₂ to HfO₂, which should shift nothing, yet its vacuum step lies 0.26 ± 0.05 V from that of the stack with no layer, for an unknown cause. So the zero of these shifts is unsure by about that much, and those from the blank were mostly more negative than the measured ones. This layer's mean shift is negative from the blank and positive from the stack with no layer, so the calculation doesn't show which way it moves a threshold.", "threshold_shift_of_all_cells_V": {"mean": -0.245, "standard_error": 0.073, "cells": 123, "mean_from_the_stack_with_no_layer": 0.01}, "r2SCAN": {"vacuum_step_hafnia_less_silica_eV": -1.962, "slab_gap_eV": 2.721, "highest_filled_state_shares": {"O": 0.94, "Si": 0.03, "Hf": 0.0, "Dy": 0.03, "Sn": 0.0}, "lowest_empty_state_shares": {"O": 0.56, "Si": 0.05, "Hf": 0.01, "Dy": 0.05, "Sn": 0.33}, "threshold_shift_V": 0.336, "largest_force_left_eV_per_angstrom": 0.084, "dopants": {"Dy": {"effective_coordination_number": 5.03, "oxygen_bond_angstrom": 2.247, "share_of_its_oxygens_on_Si": 0.59, "share_of_its_oxygens_on_Hf": 0.36}, "Sn": {"effective_coordination_number": 4.3, "oxygen_bond_angstrom": 1.987, "share_of_its_oxygens_on_Si": 0.67, "share_of_its_oxygens_on_Hf": 0.11}}, "Si_O_Si_bridges": 37, "oxygens_on_one_Si": 22, "O_O_bonds": 0}, "structure_from_the_learned_potentials": {"cell_angstrom": [10.5, 10.5, 29.0], "elements": "O Si O O O O O O O O O O O Si Si Si O O Si Si O O O O Si Si O Si Si O Si O Si O O O O Si O Si Si O O O Si O O O O O Si O O O O O O O Si O Si O Si O O Si Si Si Si O O O O Hf O O O Hf O O O Hf O O Hf O O Hf Hf O O Hf O O O O Hf O O O O Hf Hf O Hf O Hf Hf O Hf O O O Hf O O Hf O O Hf O O O Hf Hf O Hf O O O O Hf Hf O O Hf O O O O O Hf O O O O O Dy Dy O O O Dy O O O O Sn O Dy O Sn O Dy Dy", "tags": "100110001110111100110010000011100110110001111101011010011110000111001100121121222111221122211111122121222221211212221121221121112212211221112221111111111111111111111", "positions_angstrom": [[6.442, 8.213, 12.316], [8.002, 7.991, 5.935], [7.133, 3.147, 7.306], [7.926, 6.564, 9.393], [0.892, 6.71, 10.334], [8.863, 3.274, 5.398], [6.727, 7.056, 5.548], [1.797, 2.548, 8.385], [9.557, 5.569, 18.62], [10.346, 0.723, 16.722], [3.032, 8.039, 9.636], [3.029, 1.208, 6.471], [0.17, 9.634, 11.752], [5.576, 9.654, 12.142], [9.705, 3.056, 11.791], [0.267, 6.653, 18.379], [7.755, 9.486, 5.273], [6.931, 1.698, 5.049], [2.613, 1.851, 12.945], [5.853, 5.664, 15.964], [6.109, 5.636, 7.681], [7.339, 0.576, 7.409], [10.385, 2.91, 10.325], [2.779, 5.827, 8.286], [5.842, 5.8, 6.094], [6.678, 1.872, 8.176], [9.803, 2.257, 7.854], [6.895, 0.259, 5.85], [4.396, 8.819, 9.346], [0.486, 3.197, 16.391], [8.96, 5.42, 13.325], [10.271, 7.116, 8.066], [10.006, 3.238, 6.535], [1.773, 8.257, 13.244], [4.204, 2.274, 13.347], [5.298, 10.439, 5.853], [2.308, 0.302, 12.68], [7.518, 1.428, 11.096], [10.113, 4.796, 6.981], [2.876, 5.554, 6.687], [8.895, 7.682, 8.724], [6.742, 1.985, 9.773], [8.068, 2.8, 11.743], [4.826, 9.643, 10.692], [10.001, 10.082, 10.397], [10.174, 2.057, 12.918], [8.03, 8.326, 7.519], [3.029, 5.681, 10.931], [1.516, 6.285, 6.102], [1.858, 2.314, 14.33], [1.148, 9.709, 13.061], [4.183, 9.732, 8.018], [6.563, 0.525, 12.058], [0.881, 2.665, 5.886], [4.234, 6.1, 5.963], [9.323, 8.795, 9.754], [4.467, 5.034, 13.095], [5.762, 5.575, 10.502], [2.349, 6.554, 9.718], [3.01, 3.944, 6.493], [10.464, 6.344, 6.642], [6.355, 4.455, 5.278], [4.367, 0.51, 7.056], [9.963, 4.615, 12.285], [0.49, 0.458, 9.434], [6.326, 6.346, 9.158], [2.219, 2.569, 6.805], [7.271, 3.165, 5.693], [0.387, 2.038, 9.062], [5.598, 7.784, 9.05], [9.401, 7.14, 5.636], [5.075, 1.674, 7.959], [2.573, 8.446, 18.153], [9.265, 10.09, 23.523], [5.767, 7.749, 18.46], [4.102, 5.376, 19.687], [5.765, 8.626, 22.13], [8.949, 3.972, 19.84], [2.265, 0.849, 21.943], [2.266, 3.374, 22.132], [7.515, 0.883, 23.899], [7.818, 6.986, 18.397], [2.49, 3.314, 18.224], [9.098, 4.779, 14.835], [7.514, 7.507, 22.42], [4.013, 6.134, 23.891], [9.802, 7.944, 18.796], [4.113, 1.846, 18.155], [2.265, 10.091, 23.525], [4.016, 8.942, 23.951], [9.263, 0.843, 21.94], [5.876, 9.208, 19.882], [7.503, 10.065, 19.068], [2.178, 0.837, 18.649], [9.924, 0.714, 19.266], [0.464, 3.292, 20.084], [7.266, 3.153, 16.778], [4.015, 0.884, 23.895], [2.265, 8.624, 22.132], [7.606, 7.95, 20.354], [5.766, 6.1, 21.938], [2.377, 4.223, 19.936], [4.015, 2.259, 22.424], [9.265, 3.369, 22.135], [5.765, 4.843, 23.52], [7.512, 3.693, 23.95], [4.013, 7.51, 22.422], [10.399, 1.665, 14.882], [7.514, 8.941, 23.946], [3.852, 6.963, 18.43], [5.791, 4.076, 15.489], [0.516, 3.69, 23.95], [7.41, 2.807, 20.427], [5.766, 10.092, 23.523], [9.266, 8.62, 22.132], [0.512, 6.132, 23.9], [9.329, 9.58, 20.085], [3.969, 2.828, 20.343], [9.268, 6.093, 21.939], [2.505, 9.63, 19.695], [2.259, 6.098, 21.941], [4.016, 3.693, 23.949], [6.381, 1.362, 16.954], [0.537, 1.94, 18.133], [0.514, 7.504, 22.425], [9.571, 6.91, 13.447], [5.739, 4.126, 20.075], [7.492, 5.307, 12.751], [0.516, 8.94, 23.951], [7.514, 6.134, 23.891], [5.592, 3.334, 18.29], [2.264, 4.842, 23.523], [7.514, 2.256, 22.425], [1.62, 6.091, 19.122], [4.0, 8.148, 20.307], [0.515, 2.255, 22.424], [5.765, 3.376, 22.129], [8.816, 3.006, 18.132], [7.318, 5.284, 19.676], [0.727, 9.098, 20.461], [5.768, 0.85, 21.943], [9.265, 4.841, 23.523], [0.513, 0.881, 23.895], [8.408, 2.136, 15.492], [4.41, 6.005, 16.677], [8.106, 8.169, 16.779], [4.541, 0.07, 19.232], [3.52, 3.758, 14.973], [4.146, 3.916, 11.26], [8.74, 0.556, 10.616], [1.817, 5.186, 14.427], [3.951, 1.869, 16.208], [5.569, 0.925, 14.748], [4.803, 9.867, 13.504], [7.321, 10.089, 14.984], [2.391, 2.805, 11.666], [6.191, 6.706, 14.735], [5.849, 6.316, 12.594], [0.23, 10.257, 14.29], [8.193, 0.05, 16.959], [7.104, 5.546, 17.02], [0.363, 5.029, 15.705], [0.529, 6.654, 16.775], [1.253, 6.404, 12.45], [7.937, 8.15, 14.627]]}, "structure_after_r2SCAN": {"cell_angstrom": [10.5, 10.5, 29.0], "elements": "O Si O O O O O O O O O O O Si Si Si O O Si Si O O O O Si Si O Si Si O Si O Si O O O O Si O Si Si O O O Si O O O O O Si O O O O O O O Si O Si O Si O O Si Si Si Si O O O O Hf O O O Hf O O O Hf O O Hf O O Hf Hf O O Hf O O O O Hf O O O O Hf Hf O Hf O Hf Hf O Hf O O O Hf O O Hf O O Hf O O O Hf Hf O Hf O O O O Hf Hf O O Hf O O O O O Hf O O O O O Dy Dy O O O Dy O O O O Sn O Dy O Sn O Dy Dy", "tags": "100110001110111100110010000011100110110001111101011010011110000111001100121121222111221122211111122121222221211212221121221121112212211221112221111111111111111111111", "positions_angstrom": [[6.598, 8.286, 12.152], [8.002, 7.991, 5.935], [7.133, 3.147, 7.306], [7.956, 6.558, 9.384], [0.94, 6.645, 10.32], [8.863, 3.274, 5.398], [6.727, 7.056, 5.548], [1.797, 2.548, 8.385], [10.224, 5.808, 18.162], [10.849, 0.863, 16.574], [3.023, 8.069, 9.602], [3.029, 1.208, 6.471], [0.325, 9.572, 11.702], [5.658, 9.675, 12.068], [9.837, 3.037, 11.766], [0.924, 6.928, 17.964], [7.755, 9.486, 5.273], [6.931, 1.698, 5.049], [2.924, 1.878, 12.613], [6.274, 5.824, 15.747], [6.109, 5.636, 7.681], [7.339, 0.576, 7.409], [10.397, 2.953, 10.262], [2.779, 5.827, 8.286], [5.842, 5.8, 6.094], [6.678, 1.872, 8.176], [9.803, 2.257, 7.854], [6.895, 0.259, 5.85], [4.399, 8.829, 9.337], [1.09, 3.33, 16.142], [9.206, 5.435, 13.308], [10.271, 7.116, 8.066], [10.006, 3.238, 6.535], [2.173, 8.304, 13.019], [4.506, 2.362, 12.977], [5.298, 10.439, 5.853], [2.572, 0.338, 12.337], [7.617, 1.457, 11.087], [10.113, 4.796, 6.981], [2.876, 5.554, 6.687], [8.895, 7.682, 8.724], [6.849, 2.017, 9.762], [8.191, 2.789, 11.801], [4.85, 9.672, 10.661], [10.076, 10.058, 10.393], [10.44, 1.974, 12.756], [8.03, 8.326, 7.519], [3.176, 5.753, 10.891], [1.516, 6.285, 6.102], [2.263, 2.337, 14.039], [1.488, 9.726, 12.86], [4.183, 9.732, 8.018], [6.602, 0.58, 12.001], [0.881, 2.665, 5.886], [4.234, 6.1, 5.963], [9.331, 8.8, 9.755], [4.715, 5.089, 12.996], [5.891, 5.595, 10.476], [2.392, 6.563, 9.696], [3.01, 3.944, 6.493], [10.464, 6.344, 6.642], [6.355, 4.455, 5.278], [4.367, 0.51, 7.056], [10.166, 4.55, 12.324], [0.514, 0.462, 9.417], [6.366, 6.377, 9.119], [2.219, 2.569, 6.805], [7.271, 3.165, 5.693], [0.4, 2.038, 9.039], [5.605, 7.793, 9.044], [9.401, 7.14, 5.636], [5.075, 1.674, 7.959], [3.213, 8.776, 17.86], [9.968, 10.488, 23.187], [6.403, 8.018, 18.147], [4.776, 5.677, 19.399], [6.467, 9.024, 21.794], [9.621, 4.243, 19.443], [2.968, 1.247, 21.607], [2.968, 3.772, 21.795], [8.218, 1.281, 23.563], [8.411, 7.24, 18.016], [3.247, 3.604, 17.819], [9.331, 4.824, 14.856], [8.217, 7.906, 22.083], [4.716, 6.532, 23.555], [10.425, 8.209, 18.323], [4.865, 2.064, 17.785], [2.968, 10.489, 23.188], [4.719, 9.34, 23.615], [9.966, 1.242, 21.604], [6.568, 9.487, 19.539], [8.216, 10.313, 18.691], [2.906, 1.106, 18.349], [10.768, 0.948, 19.166], [1.153, 3.579, 19.691], [7.845, 3.386, 16.395], [4.718, 1.282, 23.558], [2.968, 9.022, 21.796], [8.303, 8.248, 20.01], [6.468, 6.498, 21.602], [3.082, 4.476, 19.519], [4.717, 2.657, 22.088], [9.967, 3.767, 21.799], [6.468, 5.241, 23.184], [8.214, 4.092, 23.613], [4.716, 7.908, 22.085], [10.918, 1.699, 14.682], [8.216, 9.34, 23.61], [4.443, 7.256, 18.151], [6.226, 4.258, 15.242], [1.219, 4.089, 23.613], [8.089, 3.12, 20.089], [6.468, 10.49, 23.187], [9.969, 9.019, 21.795], [1.215, 6.53, 23.563], [10.039, 9.753, 19.704], [4.668, 3.12, 20.0], [9.971, 6.491, 21.602], [3.154, 9.902, 19.42], [2.962, 6.496, 21.605], [4.718, 4.091, 23.613], [6.84, 1.594, 16.634], [1.213, 2.097, 17.873], [1.217, 7.902, 22.089], [9.916, 6.881, 13.436], [6.428, 4.429, 19.722], [7.773, 5.446, 12.65], [1.218, 9.338, 23.615], [8.217, 6.533, 23.555], [6.282, 3.604, 17.962], [2.967, 5.24, 23.186], [8.216, 2.654, 22.089], [2.285, 6.374, 18.721], [4.672, 8.472, 19.994], [1.218, 2.654, 22.087], [6.467, 3.774, 21.793], [9.379, 3.28, 17.771], [8.021, 5.587, 19.36], [1.398, 9.093, 20.104], [6.47, 1.248, 21.606], [9.968, 5.239, 23.187], [1.215, 1.279, 23.559], [8.945, 2.181, 15.244], [4.87, 6.21, 16.475], [8.606, 8.358, 16.364], [5.243, 0.334, 18.907], [3.84, 3.835, 14.745], [4.342, 3.987, 11.127], [8.826, 0.528, 10.705], [2.098, 5.175, 14.2], [4.418, 1.986, 15.875], [5.906, 1.046, 14.425], [4.964, 9.881, 13.476], [7.669, 10.257, 14.627], [2.602, 2.813, 11.356], [6.524, 6.884, 14.517], [6.078, 6.371, 12.484], [0.694, 10.285, 14.168], [8.646, 0.222, 16.531], [7.569, 5.78, 16.748], [0.706, 5.153, 15.548], [1.182, 6.863, 16.363], [1.498, 6.436, 12.397], [8.256, 8.31, 14.248]]}, "notes_on_the_results": {"known_limit": "Where our DFT code holds a lanthanide's 4f shell in the core, it uses pslibrary's PAW files with an added f projector. That projector was set by agreement with VASP, so a repeat in VASP isn't wholly independent. "}, "run_times": ["melt and quench of 2 cells with the learned potential PET-MAD, 64 runs (165 atoms): 2,145 to 5,283 s each on 4 vCPUs (AMD EPYC, Intel Xeon).", "r²SCAN relaxation in our DFT code, 126 runs (165 atoms): 118 to 1,327 s each on 16 vCPUs (AMD EPYC, Intel Xeon).", "HSE06 single point in our DFT code, 4 runs (165 atoms): 868 to 1,175 s each on 16 vCPUs (AMD EPYC, Intel Xeon)."]}